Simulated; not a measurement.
{"step": "Si• + HF → Si–F + H", "site": "a dangling bond on Si, backed by three O", "place": "4.6 Å into the amorphous SiO₂ from interface 1, the Si face, (0001), of 4H-SiC under SiO₂", "stack": "SiO₂ on the polar faces of 4H-SiC", "series": ["a molecule that passivates one dangling bond and frees an H atom (at H189, a dangling bond on Si, backed by three O) in a stack of SiO₂ on the polar faces of 4H-SiC, by the molecule", "the step X• + HF → X–F + H (X is the site's own atom), at the dangling bonds in a stack of SiO₂ on the polar faces of 4H-SiC"], "model": "The clean cell has 282 atoms and is 11.1 × 11.1 Å in the plane. It repeats 15 Å of 4H-SiC and 11 Å of amorphous SiO₂, with no vacuum. In the plane the 4H-SiC has r²SCAN's lattice constant (a = 3.078 Å). The film is one small, fully bonded network of about 2.2 g/cm³, which stands in for the glass. Interface 1 has 11 Si–O bonds to the film, with one C adatom on three Si. Interface 2 has eight C–Si and three C–O bonds to the film. The cell is one of 48 networks that were annealed by switching bonds under a model of springs, with eight H atoms on chosen sorts of site. The learned potential PET-MAD relaxed the lowest, and r²SCAN chose among eight for a low energy, a clean gap, a small field in the channel and a usual density. The cell was aged until 47 anneals and pushes with PET-MAD proposed nothing that r²SCAN put 0.01 eV lower. r²SCAN then relaxed its atoms and its period. A real interface has many local structures, and this is only one.", "method": "Plane-wave PAW DFT in our DFT code, with waves that fade out about a cutoff of 510 eV and end at 561, the one k-point (¼, ¼, ¼) and 0.01 eV of Gaussian smearing. A model of springs sketched routes for this step, with its possible partners and the sides from which they meet. A learned potential followed those, and proposed 4 routes. The meta-GGA r²SCAN took a single point at each one's top, and relaxed the ends of each, with all atoms free in a fixed lattice. It ran a climbing-image nudged elastic band of five inner images on 1 of them. The screened hybrid HSE06 then relaxed that route's ends and band again. The values in the double range-separated hybrid HISS and the long-range corrected hybrid LC-ωPBE are single points on HSE06's structures. The values in r²SCAN+rVV10 and the GGA RPBE are single points on r²SCAN's structures. The periodic images of each stage's fitted dipole are removed by this study's own model of layered dielectrics. Every functional's start, top and end were solved with a search for lower electronic states. This is one step at one site of one model, and another mechanism can be lower. The energies have no vibrations, tunnelling or temperature.", "known_errors": "Against 10 measured activation energies of H₂'s reaction with dangling bonds and of the H's loss, with zero-point terms, HSE06 was 0.35 eV off on average (16% of their size). That missed our marks, but beat predicting no change between like cases. The others' mean misses were: HISS 0.36 eV (17%), r²SCAN 0.39 eV (18%). At the Si and Ge of a channel, its barriers counted from H₂ in the gas were on average 0.33 eV too low (21%), and its energies to free an H atom 0.48 eV too high (18%). Some of the measured barriers count from H₂ dissolved in the oxide, which could move that first error by 0.1 eV (6%) either way. Those are all in Si, SiGe, SiC or SiO₂, and no other material's, passivant's or step's energy was checked. In 162 cases drawn at random, a wider search from another seed found a top over 0.1 eV lower in r²SCAN for 11, by up to 1.05 eV (65% of its barrier). In 124 cases, VASP's r²SCAN barrier on the same structures differed by 0.01 eV on average (0.9%). A site alone was relaxed once from the clean stack's structure, with no search for lower forms. ", "notes": ["In HSE06 and r²SCAN the H that is given off ends bonded to Si176, and not as a free atom.", "In HSE06 and r²SCAN the program warned that an end may lie above its minimum, which would make the barrier from it too low.", "In HSE06 the path passes a well of at least 0.32 eV, so it is more than one step, and only one of its tops was climbed.", "In r²SCAN the path passes a well of at least 0.21 eV, so it is more than one step, and only one of its tops was climbed.", "In r²SCAN another route's start, with the reactants placed otherwise, lies 0.06 eV under this one's, so the barrier from there is that much higher."], "conventions": "The reaction energy is the end's less the start's. Each is this route's own local minimum, with the reactants or the products side by side, and their lowest form can lie well under it. Atoms keep their numbers in the clean stack, but for added ones and the site's own H, which follow those, and z runs across the layers. Each near atom is given in one periodic image, so a bond may cross the cell's edge. An IAO charge is an atom's charge in our DFT code's intrinsic atomic orbitals.", "bonds_in_HSE06": {"broken": ["Si176–C181", "F283–H284"], "formed": ["Si176–H284", "Si188–F283"]}, "barrier_eV": {"HSE06": 0.93, "HISS": 1.02, "LC-ωPBE": 0.93, "r²SCAN": 0.82, "r²SCAN+rVV10": 0.83, "RPBE": 0.85}, "reverse_barrier_eV": {"HSE06": 4.05, "HISS": 4.49, "LC-ωPBE": 4.32, "r²SCAN": 4.14, "r²SCAN+rVV10": 4.13, "RPBE": 3.48}, "reaction_energy_eV": {"HSE06": -3.12, "HISS": -3.47, "LC-ωPBE": -3.39, "r²SCAN": -3.32, "r²SCAN+rVV10": -3.3, "RPBE": -2.63}, "eV over the neutral dangling bond alone and HF in the gas": {"start": {"HSE06": -0.09, "HISS": -0.11, "LC-ωPBE": -0.06, "r²SCAN": -0.22, "r²SCAN+rVV10": -0.36, "RPBE": 0.07}, "top": {"HSE06": 0.84, "HISS": 0.91, "LC-ωPBE": 0.87, "r²SCAN": 0.6, "r²SCAN+rVV10": 0.47, "RPBE": 0.92}, "end": {"HSE06": -3.21, "HISS": -3.58, "LC-ωPBE": -3.45, "r²SCAN": -3.54, "r²SCAN+rVV10": -3.66, "RPBE": -2.55}}, "eV over the neutral passivated site alone and a free H atom": {"start": {"HSE06": 0.86, "HISS": 0.98, "LC-ωPBE": 0.95, "r²SCAN": 0.82, "r²SCAN+rVV10": 0.75, "RPBE": 0.66}, "top": {"HSE06": 1.78, "HISS": 2.0, "LC-ωPBE": 1.88, "r²SCAN": 1.64, "r²SCAN+rVV10": 1.58, "RPBE": 1.51}, "end": {"HSE06": -2.26, "HISS": -2.48, "LC-ωPBE": -2.44, "r²SCAN": -2.5, "r²SCAN+rVV10": -2.55, "RPBE": -1.97}}, "reaction_energy_between_the_separated_parts_eV": {"HSE06": -0.95, "HISS": -1.09, "LC-ωPBE": -1.01, "r²SCAN": -1.04, "r²SCAN+rVV10": -1.11, "RPBE": -0.58}, "agreement_of_the_functionals": {"spread_of_the_barrier": "0.20 eV, or 22% of HSE06's barrier", "all_give_the_reaction_energy_one_sign": true}, "paths": {"HSE06": {"distance_along_it_angstrom": [0.0, 1.87, 4.11, 5.75, 8.37, 10.83, 12.96], "uncorrected_energy_eV": [0.0, 0.02, 0.92, -0.24, 0.07, -0.61, -3.12], "lengths_angstrom": {"Si176–C181": [2.01, 2.01, 2.01, 2.0, 2.01, 2.01, 3.12], "Si176–H284": [7.67, 7.94, 6.65, 6.66, 4.48, 2.86, 1.48], "Si188–F283": [3.31, 3.4, 2.0, 1.57, 1.57, 1.57, 1.57], "F283–H284": [0.93, 0.92, 1.21, 1.98, 2.54, 4.38, 5.31]}}, "r²SCAN": {"distance_along_it_angstrom": [0.0, 2.05, 4.3, 5.93, 8.53, 10.71, 12.79], "uncorrected_energy_eV": [0.0, 0.03, 0.82, -0.3, -0.09, -0.75, -3.32], "lengths_angstrom": {"Si176–C181": [2.02, 2.01, 2.01, 2.01, 2.01, 2.02, 3.14], "Si176–H284": [7.65, 7.85, 6.67, 6.49, 4.36, 2.73, 1.48], "Si188–F283": [3.31, 3.61, 2.02, 1.57, 1.57, 1.57, 1.57], "F283–H284": [0.93, 0.93, 1.2, 1.95, 2.61, 4.33, 5.3]}}}, "hydrogen's_vibrations_in_r²SCAN": {"moving_atoms_with_all_others_held": ["H284"], "harmonic_modes_per_cm": {"start": [366, 460, 3780], "top": ["575i", 512, 1516], "end": [798, 838, 2171]}, "zero_point_energy_to_add_eV": {"barrier": {"H": -0.16, "D": -0.113}, "reverse_barrier": {"H": -0.11, "D": -0.078}, "reaction_energy": {"H": -0.05, "D": -0.035}}}, "rates": {"about": "Estimates as (kT/h) exp(−barrier/kT), with any zero-point term above, and with no entropy or tunnelling. They are for atoms that already lie as at that end, so the supply of a reactant isn't in them. A barrier under 0.15 eV has none, nor has a path with no top between its ends, or an end that is held or that lies over a dip. The isotope ratio is from the harmonic partition functions of the modes above. An error of 0.1 eV is a factor of 18 at 125 °C, and of 6 at 400 °C.", "forward at 125 °C": {"log10_per_second": {"HSE06": 3.2, "HISS": 2.0, "LC-ωPBE": 3.2, "r²SCAN": 4.6, "r²SCAN+rVV10": 4.4, "RPBE": 4.2}, "spread_in_decades": 2.6, "rate_over_that_with_D_for_every_moving_H": 4.7}, "forward at 400 °C": {"log10_per_second": {"HSE06": 7.4, "HISS": 6.7, "LC-ωPBE": 7.4, "r²SCAN": 8.2, "r²SCAN+rVV10": 8.1, "RPBE": 8.0}, "spread_in_decades": 1.5, "rate_over_that_with_D_for_every_moving_H": 2.7}, "reverse at 125 °C": {"log10_per_second": {"HSE06": -37.0, "HISS": -42.5, "LC-ωPBE": -40.4, "r²SCAN": -38.1, "r²SCAN+rVV10": -38.0, "RPBE": -29.7}, "spread_in_decades": 12.8, "rate_over_that_with_D_for_every_moving_H": 2.6}, "reverse at 400 °C": {"log10_per_second": {"HSE06": -16.4, "HISS": -19.6, "LC-ωPBE": -18.4, "r²SCAN": -17.0, "r²SCAN+rVV10": -17.0, "RPBE": -12.1}, "spread_in_decades": 7.5, "rate_over_that_with_D_for_every_moving_H": 1.8}}, "electrons_in_HSE06": {"gap of 4H-SiC, eV": 3.13, "start": {"iao_charges": {"F283": -0.5, "H284": 0.48, "Si188": 1.38}, "hirshfeld_spins": {"Si188": 0.67}, "localised orbitals over the valence edge of 4H-SiC": [{"eV": 0.33, "spin": "up", "filling": 1.0, "largest_shares": {"Si188": 0.6}}, {"eV": 3.8, "spin": "down", "filling": 0.0, "largest_shares": {"Si188": 0.49}}]}, "top": {"iao_charges": {"F283": -0.45, "H284": 0.19, "Si188": 1.61}, "hirshfeld_spins": {"F283": 0.33, "Si188": 0.28, "H284": 0.21, "O224": 0.07}, "localised orbitals over the valence edge of 4H-SiC": [{"eV": -0.08, "spin": "up", "filling": 1.0, "largest_shares": {"H284": 0.37, "F283": 0.26, "Si188": 0.14, "O224": 0.09}}, {"eV": 3.32, "spin": "down", "filling": 0.0, "largest_shares": {"H284": 0.35, "F283": 0.27, "Si188": 0.17, "O224": 0.07}}]}, "end": {"iao_charges": {"F283": -0.53, "H284": -0.12, "Si188": 1.9}, "hirshfeld_spins": {"C181": 0.65}, "localised orbitals over the valence edge of 4H-SiC": [{"eV": 2.91, "spin": "down", "filling": 0.0, "largest_shares": {"C181": 0.43, "H182": 0.07, "Si175": 0.07}}]}}, "ends_in_HSE06": {"start": [{"atom": "F283", "bonds_angstrom": {"H284": 0.926}}, {"atom": "H284", "bonds_angstrom": {"F283": 0.926}}, {"atom": "Si188", "bonds_angstrom": {"O274": 1.615, "O276": 1.628, "O224": 1.673}, "bond_angles_degrees": [104.2, 106.8, 107.5]}], "end": [{"atom": "F283", "bonds_angstrom": {"Si188": 1.568}}, {"atom": "H284", "bonds_angstrom": {"Si176": 1.485}}, {"atom": "Si188", "bonds_angstrom": {"F283": 1.568, "O274": 1.595, "O276": 1.606, "O224": 1.639}, "bond_angles_degrees": [106.8, 108.5, 109.4, 109.6, 110.7, 111.6]}]}, "near_atoms_in_HSE06_angstrom": {"start": {"H284": [1.29, 1.36, 1.27], "F283": [0.8, 1.04, 1.98], "Si188": [1.16, -1.15, -0.48], "O224": [1.59, -0.91, -2.08], "O274": [0.8, -2.71, -0.32], "O276": [2.5, -0.96, 0.43], "O235": [-0.15, 2.01, -1.91], "O245": [2.05, 1.92, -0.56], "O248": [-0.82, -1.59, -2.3], "O259": [-2.26, -1.52, 1.17], "Si218": [0.87, 2.91, -1.07], "O254": [0.14, 3.42, 0.26], "Si205": [0.49, -1.26, -3.2], "Si199": [-0.16, -3.97, -0.56], "O257": [0.09, -0.02, -4.16], "Si203": [3.98, -1.11, -0.21], "Si207": [3.67, 1.81, -0.75], "O247": [4.22, 0.3, -0.99], "O249": [0.38, -0.19, 4.65], "O244": [4.01, -2.4, -1.19], "O230": [0.8, -2.56, -4.12], "O268": [4.35, 2.41, 0.57], "O228": [-0.77, 2.01, 4.59], "Si196": [0.62, 1.34, 5.13], "O262": [1.98, 2.07, 4.62], "H182": [3.99, -1.73, -3.49], "C181": [4.01, -1.77, -4.57], "C158": [1.11, -1.1, -6.44], "Si176": [2.93, -0.74, -5.91], "O277": [4.83, 1.76, -4.22], "C163": [3.2, 1.09, -6.42], "C160": [4.04, -1.84, -6.89]}, "top, those over 0.1 Å from the start": {"H284": [0.0, 0.0, 0.0], "F283": [0.23, -0.31, 1.14], "O274": [0.7, -2.64, -0.22], "O245": [2.09, 1.91, -0.68]}, "end, those over 0.1 Å from the start": {"H284": [2.84, -0.6, -4.45], "F283": [0.06, -0.21, 0.06], "O245": [2.08, 1.89, -0.67], "H182": [4.72, -2.36, -3.32], "C181": [4.74, -2.45, -4.4], "Si176": [2.76, -0.57, -5.93], "C163": [3.17, 1.17, -6.49], "C160": [3.98, -1.78, -6.65]}}, "run_times": ["r²SCAN relaxation in our DFT code (282 atoms): 48 s on 16 vCPUs (AMD EPYC).", "r²SCAN single point with a search for lower states in our DFT code, 6 runs (281 to 283 atoms): 100 to 262 s each on 16 vCPUs (AMD EPYC, Intel Xeon).", "sketches of the reaction's routes from a model of springs: 3 s on 2 vCPUs (AMD EPYC).", "searches for saddles and their ends with a learned potential, and not DFT (283 atoms): 87 s on one shared H100.", "r²SCAN single point in our DFT code, 4 runs (283 atoms): 56 to 76 s each on 16 vCPUs (AMD EPYC, Intel Xeon).", "r²SCAN relaxation of a reaction's end in our DFT code, 10 runs (281 to 283 atoms): 83 to 251 s each on 16 vCPUs (AMD EPYC, Intel Xeon).", "r²SCAN elastic band in our DFT code (283 atoms): 4,610 s on 16 vCPUs (Intel Xeon).", "HSE06 relaxation in our DFT code (282 atoms): 221 s on 16 vCPUs (AMD EPYC).", "HSE06 single point with a search for lower states in our DFT code, 2 runs (281 to 282 atoms): 29 to 37 s each on one H200.", "HSE06 relaxation of a reaction's end in our DFT code, 2 runs (283 atoms): 354 to 403 s each on 16 vCPUs (AMD EPYC).", "HSE06 elastic band in our DFT code (283 atoms): 12,142 s on 32 vCPUs (AMD EPYC 9755).", "HSE06 single point with a search for lower states in our DFT code, 3 runs (283 atoms): 508 to 760 s each on 32 vCPUs (AMD EPYC, Intel Xeon).", "HSE06 relaxation of a reaction's end in our DFT code, 2 runs (281 to 282 atoms): 15 to 16 s each on one H200.", "HSE06 single point with a search for lower states in our DFT code (282 atoms): 31 s on one H100.", "HISS single point with a search for lower states in our DFT code, 3 runs (283 atoms): 476 to 1,569 s each on 32 vCPUs (AMD EPYC, Intel Xeon).", "HISS single point with a search for lower states in our DFT code, 3 runs (281 to 282 atoms): 45 to 53 s each on one H200.", "RPBE single point with a search for lower states in our DFT code, 6 runs (281 to 283 atoms): 92 to 378 s each on 16 vCPUs (AMD EPYC, Intel Xeon).", "r²SCAN+rVV10 single point with a search for lower states in our DFT code, 6 runs (281 to 283 atoms): 80 to 276 s each on 16 vCPUs (AMD EPYC, Intel Xeon).", "LC-ωPBE single point with a search for lower states in our DFT code, 4 runs (282 to 283 atoms): 1,315 to 4,205 s each on 32 vCPUs (AMD EPYC, Intel Xeon).", "LC-ωPBE single point with a search for lower states in our DFT code, 2 runs (281 to 282 atoms): 68 s each on one H200.", "r²SCAN displacements of hydrogen in our DFT code, 3 runs (283 atoms): 220 to 250 s each on 16 vCPUs (AMD EPYC)."]}